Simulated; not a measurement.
{"material": "amorphous SiO₂/largely crystalline HfO₂ with an oxide layer of 50% B and 50% Sc", "family": "dipole layers between amorphous silica and largely crystalline hafnia", "design": {"dopant": "B", "codopant": "Sc", "share": 50}, "added_cations_1e14_per_cm2": {"B": 3.63, "Sc": 3.63}, "method": "Learned potentials made this structure. NEP89 quenched the two films, and PET-MAD relaxed them, and then, with every mass set to 25 u, melted the middle of the stack at 5000 K, held it at 3200 K for 4.5 ps, cooled it to 1400 K in 9 ps and then to 100 K, and relaxed it. r²SCAN at 500 eV (PAW, Γ point, dipole correction) then relaxed it for up to 12 steps, towards 0.12 eV/Å. Atoms tagged 0 stayed where the potentials put them, and those tagged 2 moved as one body. The undoped stacks' and crystalline oxides' values were calculated beforehand in the DFT code, with the same PAW files. A threshold shift is the vacuum step of a blank, which is the same stack with a layer of HfO₂, less this stack's.", "check_against_measurements": "This method missed its check: for six elements, differences between mean shifts were 0.32 V off, where 0.25 was allowed and predicting no change gives 0.44. That supports a large change's direction, and not its size. The other quantities are unchecked. No measured shift was compared for B. Measured with Sc alone, in other stacks: −0.05 V for a whole film of its oxide, with fixed charge taken out (Adachi et al., ECS Transactions 11(4), 157, 2007).", "limits": "There is no silicon channel, gate metal or fixed charge, and the layer was put at the interface by hand. The potentials have no explicit long-range electrostatics. PET-MAD's energies favour large dipoles more than r²SCAN's do, so it probably exaggerates differences between layers. The slab's free faces can set its gap. The melt's height is fixed by an assumed volume for each oxide, which the added thickness mostly repeats.", "note": "This is one small glass. Its step scatters from glass to glass by 0.6 to 1.2 V, depending on the layer, so only the mean of many is a prediction. A state's shares are as the DFT code divides it among the atoms, and another division would give other shares.", "zero_of_the_shifts": "The blank only adds HfO₂ to HfO₂, which should shift nothing, yet its vacuum step lies 0.26 ± 0.05 V from that of the stack with no layer, for an unknown cause. So the zero of these shifts is unsure by about that much, and those from the blank were mostly more negative than the measured ones. This layer's mean shift is negative from the blank and positive from the stack with no layer, so the calculation doesn't show which way it moves a threshold.", "threshold_shift_of_all_cells_V": {"mean": -0.208, "standard_error": 0.075, "cells": 126, "mean_from_the_stack_with_no_layer": 0.061}, "r2SCAN": {"vacuum_step_hafnia_less_silica_eV": -0.621, "slab_gap_eV": 4.119, "highest_filled_state_shares": {"Si": 0.0, "O": 0.94, "Hf": 0.04, "Sc": 0.01, "B": 0.0}, "lowest_empty_state_shares": {"Si": 0.01, "O": 0.38, "Hf": 0.48, "Sc": 0.13, "B": 0.0}, "threshold_shift_V": -0.627, "largest_force_left_eV_per_angstrom": 0.111, "dopants": {"B": {"effective_coordination_number": 3.17, "oxygen_bond_angstrom": 1.387, "share_of_its_oxygens_on_Si": 0.18, "share_of_its_oxygens_on_Hf": 0.55}, "Sc": {"effective_coordination_number": 3.83, "oxygen_bond_angstrom": 2.035, "share_of_its_oxygens_on_Si": 0.31, "share_of_its_oxygens_on_Hf": 0.54}}, "Si_O_Si_bridges": 45, "oxygens_on_one_Si": 6, "O_O_bonds": 0}, "structure_from_the_learned_potentials": {"cell_angstrom": [10.5, 10.5, 29.0], "elements": "Si O O O O O O Si O Si O O Si O Si Si O O O O O O O Si O Si Si Si O Si O O Si O Si O O O Si Si O O O O O O Si Si O O O O O O Si Si O O O O O Si Si O O O O Si O Si O Si Hf O O Hf O O Hf Hf Hf O O Hf O O Hf O O O O O O Hf Hf O O Hf O O O O O O O O Hf O O Hf O O Hf Hf O O Hf O O O O O O Hf O Hf O O O Hf O O O Hf Hf Hf Hf O O O O O Hf Hf Sc O Sc B B B O O O O O O B O O O O Sc Sc O", "tags": "11101010101011101001100101010110001111101001011000011100110100110100000121111222111222112121221211121112111222122122121122212111121221212121222211111111111111111111", "positions_angstrom": [[7.451, 4.191, 12.115], [2.753, 10.004, 11.462], [1.231, 5.918, 13.632], [4.388, 4.452, 6.265], [2.179, 7.286, 11.624], [7.135, 4.186, 6.198], [2.07, 2.118, 12.027], [8.097, 5.47, 6.574], [6.749, 2.689, 12.305], [2.338, 1.19, 6.01], [6.247, 1.479, 10.002], [5.652, 2.505, 7.643], [5.701, 7.467, 9.845], [7.15, 6.732, 9.906], [9.598, 2.859, 13.427], [0.326, 8.301, 8.634], [9.049, 7.269, 12.005], [5.387, 7.601, 8.243], [7.51, 8.94, 7.176], [6.285, 10.472, 12.983], [3.531, 5.188, 12.538], [2.685, 3.723, 7.977], [7.8, 0.941, 7.767], [0.916, 3.061, 11.234], [9.202, 10.196, 5.621], [5.589, 2.315, 11.216], [0.176, 9.542, 5.952], [2.005, 5.801, 12.277], [9.549, 5.746, 5.873], [3.086, 1.065, 11.265], [9.548, 8.21, 9.592], [5.148, 8.707, 5.981], [6.307, 1.23, 8.414], [0.181, 9.492, 7.566], [1.755, 8.756, 11.11], [4.897, 3.734, 10.805], [8.184, 9.665, 11.338], [4.665, 6.41, 10.534], [7.361, 5.255, 9.284], [5.132, 10.328, 6.237], [8.675, 4.23, 13.144], [1.743, 5.409, 6.037], [5.978, 4.854, 8.479], [1.294, 4.636, 11.347], [0.517, 6.892, 7.844], [3.301, 1.578, 9.74], [4.83, 5.185, 11.574], [0.481, 6.482, 6.27], [0.49, 7.967, 5.485], [2.345, 2.781, 5.552], [3.814, 0.568, 5.692], [5.764, 8.806, 10.778], [1.656, 8.641, 9.499], [10.027, 2.557, 11.86], [2.765, 4.144, 6.407], [6.256, 7.944, 6.912], [7.795, 4.288, 10.518], [7.018, 7.994, 13.016], [8.501, 5.274, 8.149], [4.456, 1.47, 12.034], [6.557, 0.323, 5.574], [7.849, 10.387, 6.505], [6.747, 9.282, 12.039], [0.298, 9.2, 11.675], [1.267, 0.123, 5.38], [0.987, 2.645, 9.67], [5.297, 0.058, 7.863], [2.272, 2.344, 8.723], [1.971, 1.234, 7.593], [5.749, 4.013, 7.089], [7.004, 6.656, 6.294], [9.375, 8.602, 11.149], [9.938, 2.203, 23.185], [4.421, 0.295, 19.315], [6.36, 4.714, 17.541], [0.305, 5.618, 19.634], [9.483, 9.352, 17.912], [3.54, 3.952, 23.611], [2.097, 7.45, 22.09], [4.688, 5.7, 23.178], [4.602, 3.866, 16.654], [7.031, 0.353, 19.972], [4.553, 7.529, 19.142], [9.936, 5.702, 23.193], [5.938, 5.701, 21.593], [5.98, 0.45, 23.559], [0.625, 2.232, 19.545], [1.675, 4.014, 20.0], [8.788, 7.453, 23.62], [6.946, 2.142, 18.201], [8.791, 0.459, 23.62], [1.78, 0.464, 20.026], [8.789, 3.951, 23.615], [4.686, 9.198, 23.183], [0.574, 9.313, 19.446], [0.687, 9.195, 21.608], [9.784, 0.599, 19.641], [8.175, 3.785, 18.213], [8.617, 1.853, 14.206], [0.731, 3.954, 23.558], [5.053, 2.717, 14.93], [2.491, 1.186, 15.564], [10.332, 4.369, 16.512], [3.215, 9.199, 21.796], [9.868, 7.548, 19.665], [1.833, 7.362, 19.901], [2.836, 7.189, 18.006], [8.467, 2.203, 21.796], [0.731, 0.452, 23.558], [7.353, 7.452, 22.086], [9.132, 5.738, 18.072], [3.539, 7.45, 23.61], [9.938, 9.202, 23.195], [5.473, 5.443, 19.369], [8.466, 9.204, 21.809], [3.212, 5.701, 21.794], [8.309, 0.527, 18.27], [0.694, 2.201, 21.602], [4.6, 3.817, 19.908], [7.172, 4.175, 19.919], [0.686, 5.705, 21.606], [3.218, 2.199, 21.801], [5.98, 3.957, 23.558], [5.441, 2.062, 19.531], [3.54, 0.448, 23.614], [5.583, 9.174, 19.586], [4.28, 2.281, 17.719], [6.984, 0.301, 16.062], [0.509, 2.941, 14.232], [7.354, 0.453, 22.092], [2.781, 7.139, 16.064], [8.465, 5.703, 21.805], [5.979, 7.447, 23.554], [8.367, 7.719, 18.282], [7.351, 3.954, 22.086], [3.096, 0.522, 17.433], [4.686, 2.2, 23.19], [7.053, 7.5, 19.812], [5.94, 2.207, 21.608], [9.337, 2.101, 17.449], [0.73, 7.453, 23.568], [5.94, 9.196, 21.601], [2.102, 3.95, 22.085], [2.103, 0.449, 22.087], [0.462, 2.512, 16.225], [7.835, 7.325, 16.38], [6.695, 1.356, 14.314], [10.214, 5.663, 17.06], [6.1, 10.055, 16.755], [8.798, 6.948, 15.534], [1.555, 1.904, 17.81], [2.08, 9.267, 17.976], [10.09, 6.682, 16.049], [4.756, 10.023, 16.704], [2.821, 4.031, 15.608], [6.755, 9.372, 17.875], [8.206, 7.329, 13.095], [3.922, 5.398, 17.903], [1.05, 5.965, 17.76], [6.241, 5.251, 12.413], [8.664, 6.753, 14.213], [3.053, 2.518, 14.305], [1.613, 5.75, 15.487], [9.735, 3.791, 19.532]]}, "structure_after_r2SCAN": {"cell_angstrom": [10.5, 10.5, 29.0], "elements": "Si O O O O O O Si O Si O O Si O Si Si O O O O O O O Si O Si Si Si O Si O O Si O Si O O O Si Si O O O O O O Si Si O O O O O O Si Si O O O O O Si Si O O O O Si O Si O Si Hf O O Hf O O Hf Hf Hf O O Hf O O Hf O O O O O O Hf Hf O O Hf O O O O O O O O Hf O O Hf O O Hf Hf O O Hf O O O O O O Hf O Hf O O O Hf O O O Hf Hf Hf Hf O O O O O Hf Hf Sc O Sc B B B O O O O O O B O O O O Sc Sc O", "tags": "11101010101011101001100101010110001111101001011000011100110100110100000121111222111222112121221211121112111222122122121122212111121221212121222211111111111111111111", "positions_angstrom": [[7.399, 4.168, 12.122], [2.749, 9.96, 11.448], [1.107, 5.819, 13.602], [4.388, 4.452, 6.265], [2.1, 7.247, 11.634], [7.135, 4.186, 6.198], [2.019, 2.034, 12.012], [8.097, 5.47, 6.574], [6.699, 2.674, 12.319], [2.338, 1.19, 6.01], [6.248, 1.492, 9.998], [5.652, 2.505, 7.643], [5.699, 7.472, 9.845], [7.15, 6.736, 9.902], [9.538, 2.8, 13.416], [0.326, 8.301, 8.634], [9.01, 7.298, 12.0], [5.387, 7.601, 8.243], [7.51, 8.94, 7.176], [6.265, 10.486, 12.983], [3.493, 5.215, 12.531], [2.685, 3.723, 7.977], [7.8, 0.941, 7.767], [0.881, 3.007, 11.223], [9.202, 10.196, 5.621], [5.555, 2.304, 11.217], [0.176, 9.542, 5.952], [1.951, 5.756, 12.288], [9.549, 5.746, 5.873], [3.072, 1.019, 11.242], [9.544, 8.232, 9.589], [5.148, 8.707, 5.981], [6.307, 1.23, 8.414], [0.181, 9.492, 7.566], [1.728, 8.724, 11.117], [4.858, 3.726, 10.819], [8.165, 9.69, 11.337], [4.671, 6.415, 10.538], [7.359, 5.255, 9.288], [5.132, 10.328, 6.237], [8.624, 4.162, 13.15], [1.743, 5.409, 6.037], [5.978, 4.854, 8.479], [1.282, 4.57, 11.336], [0.517, 6.892, 7.844], [3.296, 1.574, 9.731], [4.792, 5.186, 11.584], [0.481, 6.482, 6.27], [0.49, 7.967, 5.485], [2.345, 2.781, 5.552], [3.814, 0.568, 5.692], [5.755, 8.841, 10.733], [1.652, 8.62, 9.503], [9.981, 2.508, 11.847], [2.765, 4.144, 6.407], [6.256, 7.944, 6.912], [7.767, 4.288, 10.529], [6.942, 7.999, 12.954], [8.501, 5.274, 8.149], [4.444, 1.408, 11.989], [6.557, 0.323, 5.574], [7.849, 10.387, 6.505], [6.715, 9.311, 12.014], [0.28, 9.212, 11.668], [1.267, 0.123, 5.38], [0.964, 2.608, 9.654], [5.297, 0.058, 7.863], [2.272, 2.344, 8.723], [1.971, 1.234, 7.593], [5.749, 4.013, 7.089], [7.004, 6.656, 6.294], [9.354, 8.623, 11.147], [9.408, 1.905, 23.199], [3.889, -0.065, 19.283], [5.952, 4.513, 17.568], [-0.191, 5.299, 19.639], [8.959, 9.056, 17.945], [3.01, 3.654, 23.626], [1.568, 7.152, 22.104], [4.158, 5.402, 23.192], [4.242, 3.572, 16.733], [6.501, 0.04, 19.98], [4.035, 7.238, 19.224], [9.406, 5.404, 23.208], [5.408, 5.403, 21.607], [5.45, 0.152, 23.573], [0.176, 1.929, 19.542], [1.196, 3.702, 20.003], [8.258, 7.155, 23.634], [6.352, 1.88, 18.265], [8.262, 0.161, 23.634], [1.269, 0.173, 20.035], [8.259, 3.653, 23.629], [4.157, 8.9, 23.198], [0.068, 9.023, 19.436], [0.158, 8.898, 21.622], [9.268, 0.361, 19.594], [7.653, 3.496, 18.259], [8.612, 1.812, 14.323], [0.201, 3.656, 23.572], [4.836, 2.445, 15.024], [2.085, 0.9, 15.516], [9.973, 4.001, 16.483], [2.686, 8.901, 21.81], [9.36, 7.222, 19.639], [1.313, 7.066, 19.924], [2.353, 6.873, 18.055], [7.937, 1.905, 21.81], [0.202, 0.154, 23.572], [6.823, 7.154, 22.1], [8.705, 5.397, 18.011], [3.01, 7.152, 23.625], [9.409, 8.904, 23.209], [5.011, 5.196, 19.408], [7.936, 8.906, 21.823], [2.682, 5.403, 21.809], [7.765, 0.239, 18.276], [0.164, 1.903, 21.617], [4.142, 3.539, 19.89], [6.715, 3.94, 19.96], [0.156, 5.407, 21.62], [2.688, 1.901, 21.816], [5.451, 3.659, 23.572], [4.854, 1.732, 19.565], [3.01, 0.15, 23.628], [5.094, 8.871, 19.589], [3.68, 1.989, 17.759], [6.562, 0.053, 16.075], [0.448, 2.864, 14.223], [6.824, 0.155, 22.106], [2.308, 6.882, 16.124], [7.935, 5.406, 21.819], [5.45, 7.149, 23.568], [7.891, 7.382, 18.252], [6.821, 3.656, 22.1], [2.592, 0.22, 17.384], [4.157, 1.902, 23.205], [6.549, 7.173, 19.782], [5.411, 1.909, 21.622], [8.651, 1.823, 17.337], [0.2, 7.155, 23.582], [5.411, 8.898, 21.615], [1.572, 3.652, 22.1], [1.573, 0.151, 22.101], [-0.208, 2.108, 16.122], [7.516, 7.062, 16.291], [6.522, 1.277, 14.43], [9.824, 5.288, 17.042], [5.627, 9.793, 16.724], [8.51, 6.692, 15.482], [0.882, 1.45, 17.706], [1.57, 8.959, 17.996], [9.746, 6.299, 16.017], [4.292, 9.795, 16.633], [2.63, 3.868, 15.564], [6.245, 9.075, 17.838], [8.111, 7.312, 13.048], [3.511, 5.135, 17.918], [0.621, 5.596, 17.792], [6.206, 5.238, 12.422], [8.482, 6.64, 14.137], [2.671, 2.294, 14.366], [1.258, 5.441, 15.469], [9.264, 3.456, 19.508]]}, "run_times": ["melt and quench of 2 cells with the learned potential PET-MAD, 64 runs (164 atoms): 2,344 to 6,112 s each on 4 vCPUs (AMD EPYC, Intel Xeon).", "r²SCAN relaxation, 128 runs (164 atoms): 100 to 1,274 s each on 16 vCPUs (AMD EPYC, Intel Xeon).", "HSE06 single point, 4 runs (164 atoms): 484 to 896 s each on 16 vCPUs (AMD EPYC, Intel Xeon)."]}